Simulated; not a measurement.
{"formula": "Sr3Co2Ni4P6", "space_group": "Immm", "property": "altermagnetism and spin splitting", "method": {"name": "r²SCAN", "program": "dft", "known_error": "Its classing of a given order agreed with a second analysis for all 137 antiferromagnets in our tests, so it is as sure as the calculated order and structure."}, "notes": ["The remaining notes are on the crystal's structure and ground state.", "r²SCAN puts the magnetic metals Cr, Fe and Co too low in energy beside many of their compounds, so one that has been made can seem unstable, most of all where that element is among its competing phases.", "r²SCAN can give a metal moments that are too large, or that the real one lacks, and can choose the wrong order."], "structure": {"cell": {"a": 3.836, "b": 11.365, "c": 11.509}, "sites": [["Sr", "2a", 0, 0, 0], ["Sr", "4i", 0, 0, 0.3321], ["Co", "4h", 0, 0.2486, 0.5], ["Ni", "8l", 0, 0.2507, 0.1661], ["P", "4g", 0, 0.3509, 0], ["P", "8l", 0, 0.3491, 0.3358]], "relaxed_in": "r²SCAN", "starting_structure": "a calculated one, made by putting other elements into a structure from the Materials Project or the Crystallography Open Database and relaxing it with the learned potential PET-OMat"}, "values": {"is_altermagnet": false, "largest_spin_moment_within_a_sphere_μB": 1.11}, "ground_state": {"method": "r²SCAN", "program": "dft", "energy_above_hull_meV_per_atom": 10, "magnetic_order": "antiferromagnetic"}, "notes_on_the_results": {"notes": ["In the calculated order, spins are parallel out to 5.71 Å, and opposed in all of the Co–Co pairs at 6.07 Å and in none at 6.83 Å. The real crystal's pattern can be another.", "It isn't an altermagnet, since a translation takes one spin's atoms to the other's, which makes the two spins' bands the same at every k-point. None of the orders that were searched is one."]}}